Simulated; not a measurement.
{"material": "amorphous SiO₂/largely crystalline HfO₂ with an oxide layer of Nd", "family": "dipole layers between amorphous silica and largely crystalline hafnia", "design": {"dopant": "Nd", "codopant": null, "share": 50}, "added_cations_1e14_per_cm2": {"Nd": 7.26}, "method": "Learned potentials made this structure. NEP89 quenched the two films, and PET-MAD relaxed them, and then, with every mass set to 25 u, melted the middle of the stack at 5000 K, held it at 3200 K for 4.5 ps, cooled it to 1400 K in 9 ps and then to 100 K, and relaxed it. r²SCAN in our DFT code at 500 eV (PAW, Γ point, dipole correction) then relaxed it for up to 12 steps, towards 0.12 eV/Å. Atoms tagged 0 stayed where the potentials put them, and those tagged 2 moved as one body. The undoped stacks' and crystalline oxides' values were calculated beforehand in our DFT code, with the same PAW files. A threshold shift is the vacuum step of a blank, which is the same stack with a layer of HfO₂, less this stack's. The learned potential is poor for open 4f shells, so it melted La in place of Nd, and only the DFT relaxation tells the two apart. There Nd is trivalent, with its 4f electrons held in the core, so their levels are left out of the gap.", "check_against_measurements": "This method missed its check: for six elements, differences between mean shifts were 0.32 V off, where 0.25 was allowed and predicting no change gives 0.44. That supports a large change's direction, and not its size. The other quantities are unchecked. No measured shift was compared for Nd.", "limits": "There is no silicon channel, gate metal or fixed charge, and the layer was put at the interface by hand. The potentials have no explicit long-range electrostatics. PET-MAD's energies favour large dipoles more than r²SCAN's do, so it probably exaggerates differences between layers. The slab's free faces can set its gap. The melt's height is fixed by an assumed volume for each oxide, which the added thickness mostly repeats.", "note": "This is one small glass. Its step scatters from glass to glass by 0.6 to 1.2 V, depending on the layer, so only the mean of many is a prediction. A state's shares are as our DFT code divides it among the atoms, and another division would give other shares.", "caution": "Some of these results are doubtful; see the notes after them.", "zero_of_the_shifts": "The blank only adds HfO₂ to HfO₂, which should shift nothing, yet its vacuum step lies 0.26 ± 0.05 V from that of the stack with no layer, for an unknown cause. So the zero of these shifts is unsure by about that much, and those from the blank were mostly more negative than the measured ones.", "threshold_shift_of_all_cells_V": {"mean": -0.508, "standard_error": 0.069, "cells": 127, "mean_from_the_stack_with_no_layer": -0.242}, "r2SCAN": {"vacuum_step_hafnia_less_silica_eV": -1.326, "slab_gap_eV": 4.236, "highest_filled_state_shares": {"Si": 0.0, "O": 0.94, "Hf": 0.06, "Nd": 0.0}, "lowest_empty_state_shares": {"Si": 0.02, "O": 0.57, "Hf": 0.25, "Nd": 0.17}, "threshold_shift_V": -0.526, "largest_force_left_eV_per_angstrom": 0.073, "dopants": {"Nd": {"effective_coordination_number": 5.45, "oxygen_bond_angstrom": 2.396, "share_of_its_oxygens_on_Si": 0.57, "share_of_its_oxygens_on_Hf": 0.4}}, "Si_O_Si_bridges": 41, "oxygens_on_one_Si": 14, "O_O_bonds": 0}, "structure_from_the_learned_potentials": {"cell_angstrom": [10.5, 10.5, 29.0], "elements": "Si Si Si O O O O O Si O O O O O O O O O Si O Si O O O Si O O O O O Si O Si O O Si Si O Si Si Si O O O Si O O O Si O O Si O Si Si O O O O O O O O Si O O O Si Si O Si Si Hf O O Hf Hf O Hf O O O O O O Hf O Hf O Hf Hf O O Hf Hf O O O O Hf O O Hf O O O O Hf Hf Hf O Hf O O O O O Hf O O O O O Hf O Hf Hf O Hf O O O Hf O Hf O O O O O Hf O O O Nd Nd O Nd O Nd Nd Nd O Nd Nd O O O O O O O O O", "tags": "10100011001001011011010010101011010110001111011001101101000110010101100012212221222112122222121212221112112111221111212111212122111122222121112111111111111111111111", "positions_angstrom": [[1.024, 6.926, 15.99], [5.356, 6.507, 5.677], [5.632, 1.419, 8.953], [4.18, 5.397, 5.516], [1.628, 4.806, 5.445], [1.114, 8.47, 7.611], [5.202, 1.978, 10.382], [6.854, 6.63, 14.217], [8.049, 5.33, 5.889], [6.78, 2.412, 8.342], [8.495, 0.771, 12.421], [6.089, 2.103, 5.825], [2.906, 4.525, 7.74], [0.835, 5.798, 14.857], [0.042, 10.028, 5.813], [4.251, 8.701, 18.628], [7.604, 5.269, 12.168], [6.75, 5.894, 5.084], [2.955, 5.585, 8.955], [4.599, 9.81, 11.346], [1.043, 8.726, 6.019], [5.512, 7.999, 9.595], [2.514, 9.02, 5.46], [9.442, 9.755, 8.145], [0.738, 1.779, 9.301], [4.476, 9.098, 7.363], [0.018, 8.206, 15.603], [7.927, 3.803, 6.398], [6.303, 0.028, 15.992], [8.487, 1.21, 6.594], [9.685, 4.108, 10.452], [10.288, 1.015, 10.461], [0.017, 8.71, 8.769], [0.328, 3.345, 9.608], [3.513, 2.834, 5.804], [8.201, 9.644, 12.473], [9.778, 1.677, 11.858], [0.571, 7.324, 5.359], [4.574, 1.642, 6.177], [4.758, 7.742, 8.197], [3.93, 4.868, 11.721], [8.881, 2.992, 11.327], [6.257, 10.445, 9.26], [10.194, 1.044, 15.69], [0.358, 5.767, 5.798], [10.366, 5.11, 11.585], [0.826, 9.123, 10.115], [5.62, 6.753, 7.26], [9.351, 6.058, 8.324], [1.57, 5.88, 9.783], [8.938, 4.594, 14.946], [4.083, 9.208, 5.783], [3.991, 5.082, 10.098], [1.274, 5.915, 11.358], [9.804, 0.37, 7.017], [9.667, 7.393, 9.162], [4.896, 7.964, 5.058], [0.142, 5.61, 7.418], [4.504, 1.344, 7.781], [7.146, 9.16, 11.367], [8.841, 4.964, 9.401], [0.369, 1.413, 7.721], [4.37, 0.25, 5.359], [6.365, 5.515, 13.15], [9.456, 5.36, 5.062], [1.016, 7.348, 12.04], [3.315, 7.041, 8.364], [0.693, 8.925, 11.716], [5.819, 9.378, 10.415], [8.207, 6.273, 7.21], [3.06, 4.377, 6.117], [7.349, 2.369, 6.806], [6.384, 7.509, 18.521], [9.86, 5.122, 23.886], [6.364, 7.929, 23.941], [8.162, 10.094, 19.834], [1.114, 9.08, 23.51], [9.862, 10.372, 23.887], [8.111, 3.829, 23.515], [2.547, 7.504, 16.228], [1.112, 7.61, 22.12], [1.111, 5.086, 21.928], [2.861, 5.122, 23.881], [3.437, 3.568, 19.077], [8.177, 0.929, 18.229], [2.862, 1.246, 22.411], [4.624, 1.118, 18.167], [8.114, 9.079, 23.514], [6.359, 2.679, 23.942], [6.361, 1.243, 22.417], [1.112, 3.83, 23.509], [8.11, 2.358, 22.128], [9.82, 8.956, 20.176], [2.863, 6.496, 22.411], [8.152, 4.838, 19.794], [4.62, 10.335, 21.929], [6.413, 9.045, 19.87], [2.863, 7.932, 23.937], [4.618, 5.086, 21.93], [4.612, 3.83, 23.512], [5.172, 1.329, 13.666], [3.047, 6.36, 20.133], [0.991, 10.15, 19.89], [8.113, 7.609, 22.125], [4.772, 6.111, 18.13], [6.345, 7.661, 16.554], [8.111, 5.083, 21.931], [2.938, 7.268, 18.302], [9.888, 7.428, 18.766], [4.809, 1.306, 15.583], [4.615, 7.61, 22.123], [9.86, 1.244, 22.414], [8.347, 8.721, 18.192], [8.203, 3.461, 17.885], [3.709, 10.082, 15.283], [6.369, 6.249, 20.257], [8.111, 10.334, 21.932], [6.506, 2.208, 18.358], [6.362, 5.12, 23.888], [9.853, 0.966, 20.24], [8.071, 6.189, 18.219], [0.361, 2.102, 12.942], [1.11, 10.335, 21.927], [9.844, 2.346, 18.564], [9.865, 7.932, 23.938], [4.723, 10.324, 19.76], [4.616, 9.08, 23.512], [1.11, 2.359, 22.12], [2.586, 2.143, 18.037], [5.836, 2.859, 16.584], [6.393, 1.038, 20.198], [9.651, 6.271, 20.275], [6.364, 6.494, 22.415], [4.613, 2.36, 22.122], [9.861, 6.495, 22.413], [6.363, 10.37, 23.89], [2.864, 10.372, 23.88], [6.298, 3.758, 19.597], [2.86, 2.682, 23.935], [4.962, 5.94, 12.414], [4.574, 4.98, 19.828], [2.855, 0.648, 20.17], [9.862, 2.682, 23.939], [1.001, 0.824, 18.271], [0.381, 3.339, 15.181], [5.462, 8.593, 14.763], [1.565, 9.877, 12.65], [9.254, 6.42, 13.589], [4.187, 3.385, 12.194], [1.513, 10.147, 15.132], [7.026, 4.922, 16.174], [8.497, 10.019, 16.136], [2.239, 1.52, 9.711], [6.463, 2.604, 12.304], [3.262, 1.149, 11.67], [7.778, 9.213, 13.951], [1.375, 8.476, 18.84], [9.644, 3.57, 20.015], [0.672, 6.4, 17.514], [2.422, 5.224, 12.213], [0.862, 3.236, 17.551], [2.85, 2.012, 16.062], [9.616, 8.895, 12.179], [6.114, 4.175, 14.037]]}, "structure_after_r2SCAN": {"cell_angstrom": [10.5, 10.5, 29.0], "elements": "Si Si Si O O O O O Si O O O O O O O O O Si O Si O O O Si O O O O O Si O Si O O Si Si O Si Si Si O O O Si O O O Si O O Si O Si Si O O O O O O O O Si O O O Si Si O Si Si Hf O O Hf Hf O Hf O O O O O O Hf O Hf O Hf Hf O O Hf Hf O O O O Hf O O Hf O O O O Hf Hf Hf O Hf O O O O O Hf O O O O O Hf O Hf Hf O Hf O O O Hf O Hf O O O O O Hf O O O Nd Nd O Nd O Nd Nd Nd O Nd Nd O O O O O O O O O", "tags": "10100011001001011011010010101011010110001111011001101101000110010101100012212221222112122222121212221112112111221111212111212122111122222121112111111111111111111111", "positions_angstrom": [[0.628, 6.861, 15.748], [5.356, 6.507, 5.677], [5.64, 1.401, 8.944], [4.18, 5.397, 5.516], [1.628, 4.806, 5.445], [1.114, 8.47, 7.611], [5.228, 1.914, 10.396], [6.868, 6.683, 13.919], [8.049, 5.33, 5.889], [6.78, 2.412, 8.342], [8.359, 0.788, 12.267], [6.089, 2.103, 5.825], [2.906, 4.525, 7.74], [0.55, 5.701, 14.638], [0.042, 10.028, 5.813], [3.776, 8.548, 18.369], [7.317, 5.056, 11.97], [6.75, 5.894, 5.084], [2.914, 5.597, 8.94], [4.716, 9.736, 11.434], [1.043, 8.726, 6.019], [5.487, 7.966, 9.598], [2.514, 9.02, 5.46], [9.442, 9.755, 8.145], [0.755, 1.742, 9.305], [4.476, 9.098, 7.363], [-0.447, 8.073, 15.361], [7.927, 3.803, 6.398], [6.012, -0.153, 15.838], [8.487, 1.21, 6.594], [9.651, 4.064, 10.367], [10.204, 0.986, 10.371], [0.017, 8.71, 8.769], [0.349, 3.32, 9.601], [3.513, 2.834, 5.804], [8.134, 9.658, 12.369], [9.665, 1.664, 11.734], [0.571, 7.324, 5.359], [4.574, 1.642, 6.177], [4.758, 7.742, 8.197], [3.813, 4.859, 11.682], [8.782, 2.974, 11.196], [6.227, 10.408, 9.212], [9.904, 0.919, 15.408], [0.358, 5.767, 5.798], [10.262, 5.106, 11.508], [0.796, 9.114, 10.128], [5.62, 6.753, 7.26], [9.351, 6.058, 8.324], [1.518, 5.899, 9.753], [8.681, 4.383, 14.714], [4.083, 9.208, 5.783], [3.934, 5.082, 10.076], [1.188, 5.907, 11.321], [9.804, 0.37, 7.017], [9.664, 7.387, 9.167], [4.896, 7.964, 5.058], [0.142, 5.61, 7.418], [4.504, 1.344, 7.781], [7.251, 9.051, 11.184], [8.813, 4.926, 9.33], [0.369, 1.413, 7.721], [4.37, 0.25, 5.359], [6.187, 5.546, 12.997], [9.456, 5.36, 5.062], [0.922, 7.327, 12.025], [3.315, 7.041, 8.364], [0.634, 8.914, 11.721], [5.853, 9.338, 10.384], [8.207, 6.273, 7.21], [3.06, 4.377, 6.117], [7.349, 2.369, 6.806], [5.949, 7.314, 18.187], [9.434, 4.938, 23.584], [5.937, 7.745, 23.639], [7.742, 9.928, 19.516], [0.687, 8.896, 23.208], [9.436, 10.188, 23.585], [7.684, 3.646, 23.213], [2.068, 7.617, 15.989], [0.686, 7.426, 21.818], [0.684, 4.902, 21.626], [2.434, 4.939, 23.58], [3.072, 3.35, 18.794], [7.817, 0.793, 17.936], [2.436, 1.063, 22.11], [4.274, 0.929, 17.864], [7.688, 8.895, 23.213], [5.932, 2.496, 23.64], [5.935, 1.059, 22.115], [0.685, 3.646, 23.208], [7.683, 2.175, 21.826], [9.379, 8.787, 19.893], [2.436, 6.312, 22.11], [7.751, 4.67, 19.509], [4.194, 10.152, 21.627], [5.997, 8.887, 19.499], [2.436, 7.749, 23.635], [4.191, 4.903, 21.628], [4.186, 3.646, 23.21], [5.114, 1.38, 13.531], [2.617, 6.172, 19.864], [0.567, 9.97, 19.603], [7.686, 7.425, 21.824], [4.298, 5.932, 17.856], [5.826, 7.333, 16.238], [7.685, 4.899, 21.63], [2.509, 7.086, 18.045], [9.48, 7.277, 18.484], [4.552, 1.125, 15.368], [4.188, 7.427, 21.822], [9.433, 1.06, 22.113], [7.964, 8.571, 17.86], [7.843, 3.324, 17.634], [3.537, 9.946, 14.734], [5.941, 6.087, 19.949], [7.685, 10.15, 21.63], [6.133, 2.06, 18.088], [5.935, 4.936, 23.587], [9.45, 0.798, 19.948], [7.656, 6.032, 17.924], [0.214, 2.124, 12.83], [0.684, 10.152, 21.626], [9.468, 2.197, 18.313], [9.439, 7.748, 23.636], [4.321, 10.153, 19.46], [4.189, 8.896, 23.211], [0.683, 2.175, 21.819], [2.207, 1.895, 17.814], [5.499, 2.756, 16.338], [5.996, 0.863, 19.907], [9.23, 6.104, 19.975], [5.937, 6.31, 22.114], [4.186, 2.177, 21.82], [9.435, 6.311, 22.112], [5.936, 10.186, 23.589], [2.437, 10.189, 23.578], [5.903, 3.594, 19.329], [2.434, 2.498, 23.634], [4.763, 6.033, 12.362], [4.157, 4.798, 19.536], [2.435, 0.521, 19.831], [9.436, 2.498, 23.637], [0.584, 0.574, 17.944], [0.093, 3.148, 14.979], [5.342, 8.558, 14.43], [1.517, 9.885, 12.625], [9.1, 6.223, 13.383], [4.122, 3.375, 12.1], [1.331, 9.976, 15.03], [6.784, 4.765, 15.95], [8.28, 9.928, 15.919], [2.221, 1.441, 9.788], [6.435, 2.713, 12.218], [3.372, 1.067, 11.702], [7.522, 9.329, 13.797], [0.95, 8.27, 18.645], [9.243, 3.404, 19.772], [0.329, 6.254, 17.251], [2.297, 5.166, 12.177], [0.533, 3.038, 17.332], [2.49, 1.666, 15.837], [9.58, 8.925, 12.251], [5.853, 4.265, 13.931]]}, "notes_on_the_results": {"known_limit": "Where our DFT code holds a lanthanide's 4f shell in the core, it uses pslibrary's PAW files with an added f projector. That projector was set by agreement with VASP, so a repeat in VASP isn't wholly independent. "}, "run_times": ["melt and quench of 2 cells with the learned potential PET-MAD, 64 runs (164 atoms): 2,869 to 5,592 s each on 4 vCPUs (AMD EPYC, Intel Xeon).", "r²SCAN relaxation in our DFT code, 127 runs (164 atoms): 146 to 1,504 s each on 16 vCPUs (AMD EPYC, Intel Xeon).", "HSE06 single point in our DFT code, 4 runs (164 atoms): 504 to 680 s each on 16 vCPUs (AMD EPYC, Intel Xeon)."]}